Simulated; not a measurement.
{"formula": "ScCo3Zn9", "space_group": "C2/m", "property": "magnetic moments under pressure", "method": {"name": "r²SCAN, from cells of slightly less and more volume with the shape and atoms relaxed, at 0 K", "program": "dft", "known_error": "In our tests of r²SCAN on three strongly magnetic metals, the net moment's fall with pressure was within 12% of the measured one in two of them, but three times too small in YFe₂, and in 29 crystals whose d ln m/d ln V was 1 or more, another meta-GGA found no magnetic order in half, and typically differed by a factor of two in the rest."}, "notes": ["The remaining notes are on the crystal's structure and ground state.", "r²SCAN puts the magnetic metals Cr, Fe and Co too low in energy beside many of their compounds, so one that has been made can seem unstable, most of all where that element is among its competing phases.", "r²SCAN can give a metal moments that are too large, or that the real one lacks, and can choose the wrong order."], "values": {"log_moment_slope_with_log_volume": 1.54, "hydrostatic_bulk_modulus_GPa": 112}, "structure": {"cell": {"a": 4.901, "b": 11.92, "c": 6.593, "beta": 111.25}, "sites": [["Sc", "2a", 0, 0, 0], ["Co", "2c", 0, 0, 0.5], ["Co", "4e", 0.25, 0.25, 0], ["Zn", "2d", 0, 0.5, 0.5], ["Zn", "8j", 0.1134, 0.3902, 0.2162], ["Zn", "8j", 0.1538, 0.1727, 0.3346]], "relaxed_in": "r²SCAN", "starting_structure": "a calculated one from the Alexandria database"}, "ground_state": {"method": "r²SCAN", "program": "dft", "energy_above_hull_meV_per_atom": 20, "magnetic_order": "ferromagnetic"}, "notes_on_the_results": {"notes": ["With 2% less and more volume (steps of 0.02 in ln V), and the shape and atoms relaxed, in the same magnetic order, the pressure changes by +2.35 and −2.12 GPa, which is a bulk modulus of 112 GPa. Each 1% of volume changes a by 0.32%, b by 0.29% and c by 0.37%, and the angles too.", "The integral of the spin density's size, which is 0.41 μB per atom, changes by −3.08% when squeezed and by +3.10% when stretched, so d ln m/d ln V is 1.54. The net moment changes by −0.111 and +0.114 μB per formula unit."]}, "run_times": {"this_property": ["r²SCAN relaxation in a fixed cell, 7 runs (13 atoms, 600 k-points, spin-polarised): from 46 s to 3.0 min (both of those: 2 steps) on 16 vCPUs, summing to 13 min."]}}